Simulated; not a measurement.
{"formula": "K2SiH5F", "space_group": "I4mm", "property": "orbital make-up of the electronic states", "method": {"name": "r²SCAN, with Löwdin's projections of the states", "program": "our DFT code", "known_error": "In our tests on 61 crystals, our DFT code and VASP agreed within 0.05 eV on a centre and 1 point on a share nine times in ten, but another choice of orbitals often changes a share by 10 to 60% of itself, and typically moves a centre by 0.1 eV, or by 0.3 for an early metal's d and 0.7 for a metal's p."}, "notes": ["Our DFT code projects the states on free atoms' orbitals, made orthogonal by Löwdin's method, and our own script averages over energy, so counts and shares are approximate.", "A shell's centre is the mean energy of the middle 80% of its filled states, over all its element's atoms, and its marks are the means around their 10% and 90% points. Its count includes its share of the bonds, so a formally empty shell has one too.", "What a shell has below the lowest energy that is counted, as in the 2s bands of N, O and F, is left out, so its count can be short.", "Energies are from the valence-band top, and states are counted down to −12 eV, or −17 for K 3p. A shell may have gaps between its marks, so its centre is a mean and needn't be a level. Weight in a distant band can pull a mark far out, and the centre too.", "The shares of the highest filled and the lowest empty state are means over any states that are degenerate with them. Those within 0.3 eV can differ, since a flatter band nearby can outweigh that state.", "The remaining notes are on the crystal's structure and ground state.", "The gap in r²SCAN is typically 20 to 30% too narrow, by our tests."], "caution": "Some of these results are doubtful; see the notes after them.", "values": {"filled_shells": {"K 3p": {"electrons_per_atom": 6.0, "centre_eV": -13.16, "lower_mark_eV": -13.3, "upper_mark_eV": -13.0}, "Si 3p": {"electrons_per_atom": 2.4, "centre_eV": -4.02, "lower_mark_eV": -5.7, "upper_mark_eV": -2.3}, "H 1s": {"electrons_per_atom": 1.3, "centre_eV": -2.57, "lower_mark_eV": -7.4, "upper_mark_eV": -0.5}, "F 2p": {"electrons_per_atom": 5.7, "centre_eV": -5.13, "lower_mark_eV": -6.7, "upper_mark_eV": -3.1}}, "shares_within_0.3_eV_of_the_valence_band_top_percent": {"H 1s": 97, "the rest": 3}, "shares_within_0.3_eV_of_the_conduction_band_bottom_percent": {"H 1s": 4, "F 2p": 3, "Si 3p": 2, "the rest": 92}, "shares_of_the_highest_filled_state_percent": {"H 1s": 98, "the rest": 2}, "shares_of_the_lowest_empty_state_percent": {"F 2p": 3, "H 1s": 3, "Si 3p": 1, "the rest": 93}}, "structure": {"cell": {"a": 5.488, "c": 7.984}, "sites": [["K", "4b", 0, 0.5, 0], ["Si", "2a", 0, 0, 0.2398], ["H", "2a", 0, 0, 0.042], ["H", "8c", 0.2044, 0.2044, 0.2428], ["F", "2a", 0, 0, 0.463]], "relaxed_in": "r²SCAN", "starting_structure": "a calculated one from the Alexandria database"}, "ground_state": {"method": "r²SCAN", "program": "our DFT code", "energy_above_hull_meV_per_atom": 0, "magnetic_order": "none"}, "notes_on_the_results": {"notes": ["The highest energy at which K 3p holds most of the states is −12.97 eV, and the next band begins 3.90 eV above that.", "The rest of the states lies in shells that aren't named, such as most elements' outer s, or in no orbital, as between the atoms. At the conduction-band bottom it is so large that the named shells are a poor description. Most metals' empty p shells aren't projected on, so their neighbours' counts and shares take in part of that weight."]}, "run_times": {"this_property": ["Our DFT code, r²SCAN single point with density of states (9 atoms, 7×7×7 k-mesh, 14×14×14 k-mesh for the density of states): 11 s on 16 vCPUs (Intel Xeon)."]}}